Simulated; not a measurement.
{"formula": "Sr2GeO4", "space_group": "P2_1/c", "property": "a calculation that gave no result", "of": {"calculation": "the study of a defect", "settings": {"put": "C", "on": "O", "light": true}}, "method": {"name": "the study of a defect, for the crystal as relaxed in r²SCAN", "program": "VASP 6.6.1"}, "notes": ["The remaining notes are on the crystal's structure and ground state.", "The gap in r²SCAN is typically 20 to 30% too narrow, by our tests."], "structure": {"cell": {"a": 5.843, "b": 7.218, "c": 11.095, "beta": 116.92}, "sites": [["Sr", "4e", 0.0193, 0.0028, 0.3002], ["Sr", "4e", 0.2994, 0.6535, 0.571], ["Ge", "4e", 0.347, 0.217, 0.5821], ["O", "4e", 0.1437, 0.1693, 0.1379], ["O", "4e", 0.2653, 0.1709, 0.9253], ["O", "4e", 0.2754, 0.5176, 0.061], ["O", "4e", 0.3268, 0.7472, 0.3081]], "relaxed_in": "r²SCAN", "starting_structure": "a calculated one from the Materials Project"}, "ground_state": {"method": "r²SCAN", "program": "our DFT code", "energy_above_hull_meV_per_atom": 0, "magnetic_order": "none"}, "notes_on_the_results": {"notes": ["It was stopped before it finished."]}, "run_times": {"this_calculation": ["Our DFT code, r²SCAN single point (28 atoms, 24 k-points): 16 s on 4 vCPUs (AMD EPYC).", "Our DFT code, HSE06 single point with band energies (28 atoms, 18 k-points, bands at 7 k-points): 3.9 min on 16 vCPUs (AMD EPYC).", "Our DFT code, r²SCAN DFPT Γ-point phonons, permittivity and Born charges with their ground state (28 atoms, 24 k-points, further k-points of its own for the field's response): 3.1 min on 4 vCPUs (Intel Xeon 6975P-C).", "Our DFT code, r²SCAN single point with band energies (28 atoms, 48 k-points, bands at 4 k-points): 10 s on 16 vCPUs (AMD EPYC).", "pydefect, finite-size charge corrections, 159 runs: 2 to 4 s each on 4 vCPUs, summing to 6.6 min."]}}